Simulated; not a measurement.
{"formula": "Y5Ru2In2", "space_group": "Cmce", "property": "electric field gradients and quadrupole couplings", "method": {"name": "r²SCAN", "program": "dft", "known_error": "In our tests on 74 crystals, 83 quadrupole couplings of various elements lay typically 10% from the measured ones, and within 25% four times in five, though small ones can be far off."}, "notes": ["The gradients are for atoms at rest. Vzz is the tensor's principal value of largest size. A coupling is the size of eQVzz/h, for the isotope's tabulated quadrupole moment Q (Stone, IAEA, INDC(NDS)-0833, 2021). A site's number counts its element's sites in the structure's order.", "Spin–orbit coupling is left out, which can move the gradients at and beside In. In our tests it moved some heavy elements' by next to nothing, and Bi's in Bi₂Se₃ by over half."], "caution": "Some of these results are doubtful; see the notes after them.", "values": {"sites": {"Y1": {"Vzz_1e21_V_per_m2": 8.48, "asymmetry": 0.27}, "Y2": {"Vzz_1e21_V_per_m2": -3.45, "asymmetry": 0.47}, "Ru": {"Vzz_1e21_V_per_m2": 4.32, "asymmetry": 0.39, "isotope": "101Ru", "quadrupole_coupling_size_MHz": 48.0, "highest_NQR_line_MHz": 14.0}, "In": {"Vzz_1e21_V_per_m2": -9.63, "asymmetry": 0.95, "Vzz_axis": "along a", "isotope": "115In", "quadrupole_coupling_size_MHz": 180, "highest_NQR_line_MHz": 27.7}}}, "structure": {"cell": {"a": 16.473, "b": 7.459, "c": 7.531}, "sites": [["Y", "4a", 0, 0, 0], ["Y", "16g", 0.12, 0.1847, 0.3178], ["Ru", "8f", 0, 0.1135, 0.6183], ["In", "8d", 0.2255, 0, 0]], "relaxed_in": "r²SCAN", "starting_structure": "a calculated one from the Alexandria database"}, "ground_state": {"method": "r²SCAN", "program": "dft", "energy_above_hull_meV_per_atom": 86, "magnetic_order": "none"}, "notes_on_the_results": {"notes": ["By Löwdin's projections, In's p orbital along the axis of Vzz holds 0.90 electrons, and the two across it 0.74 each on average. These counts move charge from anions to cations, so they compare only between sites with like neighbours, and to about 0.03 electron. In our tests an imbalance of under 0.2 electron followed the gradient poorly.", "At Y1, Y2 and Ru, a coarser mesh of k-points may change the gradient by up to a quarter, or by 0.04 × 10²¹ V/m² where it is small.", "Where the asymmetry is near 1, Vzz's sign and axis say little."]}, "run_times": {"this_property": ["r²SCAN single point with electric field gradients, 2 runs (18 atoms): 26 s (400 k-points) and 28 s (200 k-points) on 16 vCPUs (Intel Xeon).", "r²SCAN single point (18 atoms, 200 k-points): 47 s on 16 vCPUs (Intel Xeon).", "Together these used 27 vCPU-minutes."]}}